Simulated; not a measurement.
{"formula": "La11Ir4In9", "space_group": "Cmmm", "property": "plasma frequency and Fermi velocity", "method": {"name": "r²SCAN", "program": "The DFT code and BoltzTraP2 26.3.1", "known_error": "In our tests on 28 metals, its plasma frequencies missed the measured ones by 13% in the median and were mostly too high, most of all in the magnets Fe and FeSn, at 1.7 and 2.6 times the measured."}, "notes": ["BoltzTraP2 interpolated the bands from 984 irreducible k-points. The sums over the Fermi surface are at 300 K, without spin–orbit coupling. The plasma frequency is Drude's, unscreened. All electrons are taken to have one mean free path λ, which isn't calculated. Correlations that make electrons heavier are left out."], "values": {"plasma_frequency_eV": 2.53, "rms_fermi_velocity_1e5_m_per_s": 3.21, "resistivity_times_mean_free_path_1e-16_ohm_m2": 26.9, "lowest_plasma_frequency_eV": 1.73, "highest_plasma_frequency_eV": 3.45, "resistivity_times_mean_free_path_along_best_axis_1e-16_ohm_m2": 15.5, "resistivity_times_mean_free_path_along_worst_axis_1e-16_ohm_m2": 50.7}, "structure": {"cell": {"a": 15.131, "b": 22.495, "c": 3.937}, "sites": [["La", "2a", 0, 0, 0], ["La", "4g", 0.3138, 0, 0], ["La", "4i", 0, 0.1628, 0], ["La", "4i", 0, 0.3761, 0], ["La", "8p", 0.2481, 0.1693, 0], ["Ir", "8q", 0.1579, 0.3964, 0.5], ["In", "2c", 0.5, 0, 0.5], ["In", "8q", 0.0997, 0.2658, 0.5], ["In", "8q", 0.1503, 0.0685, 0.5]], "relaxed_in": "r²SCAN", "starting_structure": "a calculated one from the Alexandria database"}, "ground_state": {"method": "r²SCAN", "program": "dft", "energy_above_hull_meV_per_atom": 0, "magnetic_order": "none"}, "notes_on_the_results": {"notes": ["The plasma frequency is 3.45 eV along c, 2.06 along a and 1.73 along b, with a root mean square of 2.53. On their own k-mesh, these sums have 0.66 states per eV and atom at the Fermi level.", "The resistivity times λ is 15.5 × 10⁻¹⁶ Ω m² along c, 37.1 along a and 50.7 along b, with a harmonic mean of 26.9."]}, "run_times": {"this_property": ["r²SCAN single point with band energies, 10 runs (24 atoms, 90 k-points): from 29 s (bands at 28 k-points) to 5.8 min (bands at 492 k-points) on 16 vCPUs (Intel Xeon), summing to 27 min.", "BoltzTraP2, band interpolation and Boltzmann transport, 5 runs (24 atoms, 16 bands): from 2 s (66 irreducible k-points) to 7 s (984 irreducible k-points) on 4 vCPUs (AMD EPYC), summing to 19 s.", "Together these used 7.3 vCPU-hours."]}}